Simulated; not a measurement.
{"formula": "Ti3NSe", "space_group": "Cmcm", "property": "Bader charges", "method": {"name": "r²SCAN, with Bader's analysis of the density", "program": "our DFT code", "known_error": "In our tests on over 100 crystals, our DFT code's and VASP's mean charges of an element differed by 0.01 e in the median, and by about 0.3 e at most, in perchlorates, where our DFT code's match a calculation with all the electrons."}, "notes": ["Sites are numbered by element in the order of the structure's list, and are given only where an element's atoms differ by 0.05 e or more.", "A Bader charge is not an oxidation state: in a salt it's usually smaller, and in an alloy it also counts how the atoms share the space.", "Our own script averages the atoms' charges, and gives any maximum of the density on a bond between two like atoms of a non-metal or metalloid to those atoms.", "Electrons between the atoms, as in an electride, count as an atom's unless the density has a maximum there."], "structure": {"cell": {"a": 3.248, "b": 10.576, "c": 7.805}, "sites": [["Ti", "4c", 0, 0.0509, 0.25], ["Ti", "8f", 0, 0.3739, 0.056], ["N", "4a", 0, 0, 0], ["Se", "4c", 0, 0.7397, 0.25]], "relaxed_in": "r²SCAN", "starting_structure": "a calculated one from the Alexandria database"}, "values": {"mean_charges_e": {"Ti": 1.2, "N": -1.95, "Se": -1.65}, "charges_of_unlike_sites_e": {"Ti1": 1.3, "Ti2": 1.15}, "mean_basin_volumes_Å3": {"Ti": 10.9, "N": 11.9, "Se": 22.4}}, "ground_state": {"method": "r²SCAN", "program": "our DFT code", "energy_above_hull_meV_per_atom": 45, "magnetic_order": "none"}, "run_times": {"this_property": ["Our DFT code, r²SCAN single point with Bader charges (10 atoms, 750 k-points): 36 s on 4 vCPUs (AMD EPYC)."]}}